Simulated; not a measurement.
{"formula": "Ni3V2O8", "space_group": "Cmce", "property": "phonon spectrum", "method": {"name": "harmonic phonons by finite displacements in r²SCAN+U", "program": "The DFT code for the forces and phonopy 4.13 for the interpolation, with our own scripts for the force constants and sums", "known_error": "In our tests of r²SCAN on magnetic insulators, mostly with a U, the highest optical frequency at Γ, without any longitudinal shift, was typically 1% from the measured one and at worst 35% (17 crystals), and the entropy, which lacks the spins' part, up to 22% too low (4)."}, "notes": ["The force constants are from frozen waves at 6 distinct wavevectors, on a superlattice that is at least 11 Å across.", "Its magnetic state has less symmetry than its space group, as has any distortion that comes with it, which can split modes, and where it makes two kinds of one named point, the softer is listed.", "The LO–TO splitting is from Born charges and ε∞ found by perturbation theory with PBEsol+U, on the crystal as relaxed in PBEsol+U, with a U of 6.2 eV on Ni and 2.4 eV on V, so the longitudinal modes and the highest frequency are less sure than the rest.", "The optical frequencies at Γ are without the shift of the longitudinal modes.", "The sums over the modes are given whether or not the crystal survives to each temperature, and leave out anharmonicity, thermal expansion and the spins' part.", "The forces are those of its calculated ferrimagnetic order at 0 K.", "An instability between the calculated wavevectors could be missed, as could a weak one to a uniform strain.", "The Debye temperature is that of a Debye spectrum with the same mean frequency, and can lie far from the usual one, which rests on the sound waves.", "The dispersion's lines are in the reciprocal axes of the conventional cell, and run from Γ up to the wave that doubles the primitive cell. A point with * is interpolated, which is least sure for the lowest branches, and can make a real mode imaginary. At ζ = 0 the longitudinal modes have their shift for that direction. The moments make some equivalent directions unlike. Each line is only one of those, and its indices don't say which.", "Wavevectors q are in the reciprocal axes of the conventional cell. After ≡ comes the shortest equivalent one.", "The remaining notes are on the crystal's structure and ground state.", "In our tests on oxides of divalent Mn or Ni, the gap in r²SCAN with a U was mostly too narrow, by up to 1.8 eV.", "r²SCAN+U can choose the wrong magnetic order, or give one to a crystal that really has none."], "caution": "The crystal's structure or ground state is in some doubt; see the notes after the results.", "values": {"has_imaginary_modes": false, "highest_frequency_cm-1": 928, "optical_frequencies_at_gamma_cm-1": [125, 136, 148, 149, 154, 160, 169, 174, 179, 180, 187, 187, 190, 204, 204, 208, 218, 221, 229, 234, 248, 251, 258, 264, 273, 280, 288, 298, 300, 308, 316, 317, 325, 328, 328, 330, 330, 334, 334, 341, 354, 359, 362, 379, 381, 385, 404, 416, 419, 420, 427, 427, 456, 458, 462, 462, 464, 474, 484, 652, 664, 664, 697, 785, 791, 799, 810, 810, 817, 828, 834, 839, 851, 854, 891], "highest_longitudinal_frequency_at_gamma_cm-1": 928, "frequencies_at_zone_boundary_cm-1": {"q = (0, 0, 1/2)": [72, 72, 77, 77, 133, 133, 152, 152, 164, 164, 167, 167, 175, 175, 192, 192, 201, 201, 202, 202, 233, 233, 248, 248, 260, 260, 285, 285, 290, 290, 296, 296, 310, 310, 323, 323, 328, 328, 331, 331, 333, 333, 338, 338, 374, 374, 380, 380, 387, 387, 420, 420, 429, 429, 445, 445, 456, 456, 470, 470, 473, 473, 664, 664, 702, 702, 795, 795, 807, 807, 820, 820, 825, 825, 850, 850, 901, 901], "q = (1, 0, 0) ≡ (0, 1, 0)": [88, 94, 115, 130, 136, 139, 144, 154, 164, 166, 168, 174, 182, 186, 189, 197, 197, 198, 209, 210, 232, 241, 245, 246, 250, 257, 260, 264, 268, 269, 274, 278, 290, 315, 319, 329, 331, 331, 342, 346, 349, 352, 358, 361, 371, 373, 378, 379, 394, 411, 414, 417, 420, 425, 431, 433, 450, 458, 463, 474, 478, 496, 650, 659, 680, 728, 777, 795, 799, 803, 807, 822, 826, 841, 850, 857, 872, 928], "q = (1, 0, 1/2) ≡ (0, 1, 1/2)": [110, 110, 114, 114, 131, 131, 137, 137, 163, 163, 178, 178, 178, 178, 198, 198, 204, 204, 218, 218, 231, 231, 246, 246, 252, 252, 263, 263, 269, 269, 273, 273, 307, 307, 313, 313, 331, 331, 348, 348, 348, 348, 358, 358, 374, 374, 375, 375, 396, 396, 416, 416, 419, 419, 448, 448, 458, 458, 478, 478, 480, 480, 664, 664, 688, 688, 789, 789, 789, 789, 814, 814, 835, 835, 851, 851, 908, 908], "q = (1/2, 1/2, 0)": [113, 114, 116, 116, 148, 148, 162, 162, 165, 165, 172, 173, 185, 185, 189, 189, 197, 197, 218, 218, 236, 236, 239, 240, 248, 248, 265, 266, 280, 282, 298, 299, 311, 312, 316, 316, 324, 324, 328, 328, 345, 346, 358, 359, 374, 374, 385, 385, 398, 398, 417, 417, 425, 425, 449, 449, 451, 451, 457, 457, 463, 463, 662, 662, 675, 676, 785, 785, 812, 812, 836, 836, 839, 839, 850, 850, 894, 894], "q = (1/2, 1/2, 1/2)": [123, 123, 123, 124, 138, 138, 141, 141, 160, 160, 172, 172, 193, 194, 198, 199, 200, 201, 213, 214, 230, 231, 238, 238, 256, 256, 263, 265, 277, 277, 307, 307, 310, 310, 321, 321, 322, 322, 332, 332, 338, 339, 351, 351, 373, 373, 380, 380, 403, 404, 414, 415, 426, 427, 446, 446, 455, 455, 463, 463, 468, 469, 662, 662, 671, 671, 795, 795, 801, 801, 834, 834, 840, 840, 848, 848, 896, 896]}, "dispersion_cm-1": {"(ζ, 0, 0)": {"ζ = 0": [0, 0, 0, 125, 136, 148, 149, 154, 160, 169, 174, 179, 180, 187, 187, 190, 204, 204, 208, 218, 221, 229, 234, 251, 258, 264, 273, 277, 280, 288, 298, 300, 308, 316, 317, 325, 328, 328, 330, 330, 334, 334, 348, 354, 359, 362, 379, 385, 391, 404, 416, 419, 420, 427, 440, 456, 458, 462, 462, 464, 474, 484, 652, 663, 664, 697, 785, 799, 810, 810, 817, 828, 834, 839, 851, 854, 891, 905], "ζ = 1/2*": [106, 108, 123, 128, 139, 148, 152, 158, 165, 169, 173, 176, 184, 184, 190, 193, 197, 198, 215, 228, 231, 235, 236, 241, 244, 257, 260, 273, 274, 281, 294, 302, 307, 313, 313, 319, 321, 326, 330, 331, 343, 350, 354, 364, 376, 376, 377, 391, 396, 402, 410, 420, 422, 425, 443, 444, 453, 454, 458, 463, 465, 466, 660, 665, 669, 677, 775, 797, 799, 830, 835, 836, 837, 840, 844, 849, 891, 900], "ζ = 1": [88, 94, 115, 130, 136, 139, 144, 154, 164, 166, 168, 174, 182, 186, 189, 197, 197, 198, 209, 210, 232, 241, 245, 246, 250, 257, 260, 264, 268, 269, 274, 278, 290, 315, 319, 329, 331, 331, 342, 346, 349, 352, 358, 361, 371, 373, 378, 379, 394, 411, 414, 417, 420, 425, 431, 433, 450, 458, 463, 474, 478, 496, 650, 659, 680, 728, 777, 795, 799, 803, 807, 822, 826, 841, 850, 857, 872, 928]}, "(0, ζ, 0)": {"ζ = 0": [0, 0, 0, 125, 136, 148, 149, 154, 160, 169, 174, 179, 180, 187, 187, 190, 203, 204, 208, 218, 221, 230, 234, 248, 251, 258, 264, 273, 280, 288, 300, 308, 315, 316, 317, 325, 328, 328, 330, 333, 334, 341, 353, 354, 359, 362, 379, 381, 385, 404, 416, 419, 423, 427, 427, 458, 458, 462, 462, 464, 474, 484, 652, 664, 697, 748, 785, 791, 799, 810, 810, 817, 828, 839, 851, 854, 862, 928], "ζ = 1/2*": [49, 54, 99, 136, 142, 143, 147, 148, 161, 164, 164, 177, 185, 186, 191, 192, 193, 202, 202, 214, 233, 235, 238, 248, 248, 253, 268, 269, 274, 276, 292, 294, 306, 313, 319, 326, 326, 333, 335, 341, 343, 351, 351, 358, 360, 362, 381, 382, 395, 407, 414, 421, 422, 426, 428, 444, 454, 460, 463, 469, 476, 492, 651, 661, 689, 739, 780, 796, 796, 805, 809, 822, 825, 840, 851, 856, 866, 928], "ζ = 1": [88, 94, 115, 130, 136, 139, 144, 154, 164, 166, 168, 174, 182, 186, 189, 197, 197, 198, 209, 210, 232, 241, 245, 246, 250, 257, 260, 264, 268, 269, 274, 278, 290, 315, 319, 329, 331, 331, 342, 346, 349, 352, 358, 361, 371, 373, 378, 379, 394, 411, 414, 417, 420, 425, 431, 433, 450, 458, 463, 474, 478, 496, 650, 659, 680, 728, 777, 795, 799, 803, 807, 822, 826, 841, 850, 857, 872, 928]}, "(0, 0, ζ)": {"ζ = 0": [0, 0, 0, 125, 136, 148, 149, 154, 160, 169, 174, 179, 180, 187, 187, 190, 203, 204, 208, 218, 222, 229, 234, 248, 251, 258, 273, 278, 280, 288, 298, 300, 309, 316, 317, 328, 328, 330, 330, 331, 334, 339, 341, 354, 359, 362, 381, 385, 396, 404, 416, 419, 420, 427, 427, 456, 458, 462, 462, 464, 474, 484, 663, 664, 697, 707, 785, 791, 810, 810, 817, 821, 828, 834, 851, 854, 891, 905], "ζ = 1/4*": [37, 40, 70, 106, 112, 151, 157, 159, 163, 168, 169, 171, 177, 180, 190, 191, 200, 204, 206, 208, 224, 234, 241, 247, 250, 271, 272, 278, 283, 293, 297, 299, 306, 317, 318, 327, 328, 328, 330, 331, 333, 338, 340, 344, 359, 374, 381, 386, 389, 394, 417, 423, 424, 425, 434, 454, 458, 459, 464, 465, 474, 481, 664, 664, 699, 706, 788, 794, 807, 813, 814, 822, 826, 832, 850, 851, 895, 904], "ζ = 1/2": [72, 72, 77, 77, 133, 133, 152, 152, 164, 164, 167, 167, 175, 175, 192, 192, 201, 201, 202, 202, 233, 233, 248, 248, 260, 260, 285, 285, 290, 290, 296, 296, 310, 310, 323, 323, 328, 328, 331, 331, 333, 333, 338, 338, 374, 374, 380, 380, 387, 387, 420, 420, 429, 429, 445, 445, 456, 456, 470, 470, 473, 473, 664, 664, 702, 702, 795, 795, 807, 807, 820, 820, 825, 825, 850, 850, 901, 901]}}, "density_of_states": {"bin_width_cm-1": 50, "percent_of_modes": [0, 2, 6, 13, 10, 9, 14, 9, 8, 8, 0, 0, 0, 5, 0, 3, 9, 3, 1]}, "mean_frequency_cm-1": 394, "mean_frequency_by_element_cm-1": {"Ni": 220, "V": 411, "O": 455}, "debye_temperature_of_the_mean_frequency_K": 755, "widest_gap_cm-1": 154, "branch_groups": [{"branches": 62, "range_cm-1": [0, 496], "kinetic_energy_percent": {"O": 58, "Ni": 29, "V": 13}}, {"branches": 4, "range_cm-1": [650, 748], "kinetic_energy_percent": {"O": 71, "V": 29}}, {"branches": 12, "range_cm-1": [775, 928], "kinetic_energy_percent": {"O": 77, "V": 23}}], "zero_point_energy_meV_per_atom": 73.2, "vibrational_free_energy_meV_per_atom": {"50 K": 73, "100 K": 72, "200 K": 65, "298 K": 51, "600 K": -27, "1000 K": -185}, "vibrational_entropy_J_per_K_mol_atoms": {"50 K": 0.6, "100 K": 3.3, "200 K": 10.6, "298 K": 17.1, "600 K": 31.7, "1000 K": 43.7}, "isochoric_heat_capacity_J_per_K_mol_atoms": {"50 K": 1.7, "100 K": 6.7, "200 K": 14.4, "298 K": 18.4, "600 K": 22.8, "1000 K": 24.1}, "isochoric_specific_heat_at_298_K_J_per_g_K": 0.588, "mean_on_site_force_constant_N_per_m": {"Ni": 193, "V": 730, "O": 240}, "rms_displacement_along_one_axis_at_298_K_Å": {"Ni": 0.067, "V": 0.06, "O": 0.078}, "rms_displacement_along_one_axis_at_0_K_Å": {"Ni": 0.039, "V": 0.036, "O": 0.055}, "rms_displacement_by_axis_at_298_K_Å": {"Ni": {"a": 0.065, "b": 0.07, "c": 0.067}, "V": {"a": 0.063, "b": 0.058, "c": 0.059}, "O": {"a": 0.077, "b": 0.078, "c": 0.078}}}, "measured": ["Measured: highest zone-centre phonon 885 cm⁻¹ (orthorhombic Kagome-staircase, powder, 300 K, FTIR transmission)."], "structure": {"cell": {"a": 5.92, "b": 11.402, "c": 8.238}, "sites": [["Ni", "4a", 0, 0, 0], ["Ni", "8e", 0.25, 0.1304, 0.25], ["V", "8f", 0, 0.124, 0.6188], ["O", "8f", 0, -0.0004, 0.2459], ["O", "8f", 0, 0.2489, 0.2298], ["O", "16g", 0.2338, 0.1187, 0.4992]], "relaxed_in": "r²SCAN+U (U = 2.4 eV on Ni and 1 eV on V)", "starting_structure": "a measured one from the Crystallography Open Database"}, "ground_state": {"method": "r²SCAN+U", "program": "dft", "energy_above_hull_meV_per_atom": 0, "magnetic_order": "ferrimagnetic", "kind_of_order_is_decided_in_this_method": false}, "notes_on_the_results": {"notes": ["The zone's boundary is listed only where a wave doubles the cell. The softest mode there has 47% of its kinetic energy on Ni, 30% on O and 24% on V, and moves the atoms mostly along b.", "The remaining notes are on the crystal's structure and ground state.", "The magnetic order is undecided, since the lowest states are too close to rank with confidence.", "The gap depends on the order: in r²SCAN+U and on the same k-points, another state, with opposed spins and no net moment, has a gap that is 0.07 eV wider."]}, "run_times": {"this_property": ["r²SCAN+U single point, 191 runs (spin-polarised): from 24 s (26 atoms, 64 k-points) to 2.4 min (52 atoms, 32 k-points) on 16 vCPUs, summing to 4.0 h.", "PBEsol+U single point (26 atoms, 45 k-points, spin-polarised): 31 s on 4 vCPUs (AMD EPYC).", "PBEsol+U single point (26 atoms, 160 k-points, spin-polarised): 24 s on 16 vCPUs (AMD EPYC).", "PBEsol+U relaxation (26 atoms, 45 k-points, spin-polarised, 5 steps): 17 s on 16 vCPUs (AMD EPYC).", "PBEsol+U single point with band energies, 3 runs (26 atoms, 160 k-points, spin-polarised): from 24 s (bands at 23 k-points) to 35 s (bands at 64 k-points) on 16 vCPUs (AMD EPYC), summing to 90 s.", "PBEsol+U DFPT permittivity and Born charges with their ground state (26 atoms, 60 k-points, 144-point k-mesh for the field's response in a reduced basis, spin-polarised): 11 min on 16 vCPUs (AMD EPYC).", "phonopy, phonon spectrum and thermal properties from given force constants (26 atoms): 11 s on 4 vCPUs (AMD EPYC).", "phonopy, phonon density of states from given force constants (26 atoms): 4 s on 4 vCPUs (AMD EPYC).", "phonopy, phonon dispersion from given force constants (26 atoms): 2 s on 4 vCPUs (AMD EPYC).", "Together these used 68 vCPU-hours."]}}